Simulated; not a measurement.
{"formula": "SrAl2O(BO3)2", "space_group": "R-3c", "property": "surface energy and band edges", "of": {"face": "(0 0 0 1)", "termination": "half a plane of Sr, with O3B at 1.58 Å beneath it as cut"}, "method": {"name": "r²SCAN on a slab", "program": "dft"}, "notes": ["The cut leaves half of one plane on each side, and a face that ends in a whole plane can have very different values.", "The cut breaks 14.3 Sr–O (2.55 Å) bonds per nm², for the two new faces together.", "The slab is bare and stoichiometric. A learned potential (PET-OMat) chose its cut and starting positions, from which r²SCAN relaxed it.", "The remaining notes are on the crystal's structure and ground state.", "The gap in r²SCAN is typically 20 to 30% too narrow, by our tests."], "caution": "Some of these results are doubtful; see the notes after them.", "structure": {"cell": {"a": 4.915, "c": 47.997}, "sites": [["Sr", "6b", 0, 0, 0], ["Al", "12c", 0, 0, 0.215], ["B", "12c", 0, 0, 0.1327], ["O", "6a", 0, 0, 0.25], ["O", "36f", 0.0293, 0.4229, 0.0327]], "relaxed_in": "r²SCAN", "starting_structure": "a measured one from the Crystallography Open Database", "slab": {"atoms": 48, "thickness_A": 16.0, "surface_cell": {"a": 4.91, "b": 8.51, "gamma": 90.0}}}, "values": {"surface_energy_J_per_m2": null, "ionisation_energy_eV": null, "electron_affinity_eV": null}, "ground_state": {"method": "r²SCAN", "program": "dft", "energy_above_hull_meV_per_atom": 22, "magnetic_order": "none"}, "notes_on_the_results": {"notes": ["More than 3.5 Å below the face, neighbouring atoms move 0.5 Å against each other as the slab relaxes, so it may no longer be a piece of this crystal. So its figures are unreliable, and none is given as a value."], "on_the_method": {"known_error": "None applies, since it gives no value."}}, "run_times": {"this_property": ["The learned potential PET-OMat, first guess at the structure, which DFT may not use (24 atoms): 15 s on 4 vCPUs (AMD EPYC).", "The learned potential PET-OMat, screening and relaxations of candidate slabs, 3 runs (at most 128 atoms): from 1.7 min (1 face) to 11 min (14 faces) on 16 vCPUs, summing to 17 min.", "r²SCAN relaxation in a fixed cell, 5 runs (cell with vacuum): from 27 s (72 atoms, 4 k-points, 8 steps) to 57 s (120 atoms, 4 k-points, 8 steps) on 16 vCPUs (AMD EPYC), summing to 3.1 min.", "r²SCAN single point, 8 runs: from 13 s (72 atoms, 3 k-points, cell with vacuum) to 75 s (120 atoms, 10 k-points, cell with vacuum) on 16 vCPUs (AMD EPYC), summing to 4.5 min.", "r²SCAN single point, 2 runs (24 atoms): 21 s (70 k-points) and 22 s (60 k-points) on 4 vCPUs (AMD EPYC).", "r²SCAN single point with band energies, 2 runs (120 atoms, 10 k-points, cell with vacuum): 1.8 min (bands at 13 k-points) and 2.4 min (bands at 18 k-points) on 16 vCPUs (AMD EPYC).", "r²SCAN single point with band energies, 2 runs (24 atoms, bands at 1 k-point): 9 s (16 k-points) and 10 s (25 k-points) on 4 vCPUs (AMD EPYC).", "HSE06 single point, 3 runs: from 9 s (24 atoms, 16 k-points) to 83 s (72 atoms, 3 k-points, cell with vacuum) on 16 vCPUs (AMD EPYC), summing to 2.8 min.", "Together these used 8.5 vCPU-hours.", "These runs were for 3 cuts of its faces together."]}}